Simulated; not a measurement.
{"formula": "CaYNi2As2", "space_group": "P-3m1", "property": "optical response and colour of a metal", "method": {"name": "r²SCAN", "program": "dft", "known_error": "In our tests on 21 metals, its reflectance near 633 nm missed the measured one by 4 percentage points in the median, but by 19 to 28 in copper, TiN and AuAl₂, and in an earlier test by 38 in VN."}, "notes": ["The spectrum is that of independent particles, without local fields or spin–orbit coupling. The free electrons' damping isn't calculated, but taken as 0.1 eV. The transitions between bands are smeared by 0.1 eV, and their lifetimes, which would smooth peaks and dips, are left out.", "A reflectance is a flat surface's at normal incidence, and the colour is that of its mirror reflection in daylight. They and ε are means over polarisations. The film is free-standing and has that mean ε, and the sunlight is AM1.5G. The sphere is far smaller than the wavelength, and a value for a range is a mean over photon energy. The dip is the lowest clear local minimum from 390 to 750 nm, and its place is only rough.", "The lowest plasmon is taken as the first energy at which ε₁ rises through zero with an ε₂ under 2, or under 5 if that zero is sharp. The strongest peak of energy loss can lie far higher. Over 8 eV ε₁ often grazes zero, so the plasmon can be many eV wide, and another zero could have counted. Its energy hasn't been tested against measurement."], "values": {"unscreened_plasma_energy_of_free_electrons_eV": 3.54, "least_unscreened_plasma_energy_over_polarisations_eV": 0.59, "polarisation_of_plasmon_and_onset": "across c", "lowest_plasmon_eV": 15.21, "interband_onset_eV": null, "reflectance_percent": {"450 nm": 32, "550 nm": 46, "633 nm": 39, "650 nm": 41}, "permittivity_at_633_nm": {"ε1": 2.6, "ε2": 9.2}, "dip_in_reflectance": {"wavelength_nm": 620, "reflectance_percent": 38}, "interband_ε2": {"0.5 eV": 26, "0.75 eV": 39, "1 eV": 21, "1.25 eV": 13, "1.5 eV": 11, "2 eV": 9.3, "3 eV": 4.9, "5 eV": 7.4}, "colour_CIELAB": {"L*": 72, "a*": -12, "b*": 13, "C*": 18}, "sunlight_absorbed_by_an_opaque_piece_percent": 51, "daylight_through_a_10_nm_film_percent": 39, "width_of_hyperbolic_range_eV": 0.15, "absorption_of_a_small_sphere_in_water_um2_per_um3": {"400 to 700 nm": 25, "700 to 1350 nm": 8.7}, "mean_interband_ε2_from_800_to_2500_nm": 23}, "structure": {"cell": {"a": 4.009, "c": 8.059}, "sites": [["Ca", "1a", 0, 0, 0], ["Y", "1b", 0, 0, 0.5], ["Ni", "2d", "1/3", "2/3", 0.2641], ["As", "2d", "1/3", "2/3", 0.7451]], "relaxed_in": "r²SCAN", "starting_structure": "a calculated one from the Alexandria database"}, "ground_state": {"method": "r²SCAN", "program": "dft", "energy_above_hull_meV_per_atom": 5, "magnetic_order": "none"}, "notes_on_the_results": {"notes": ["The free electrons' plasma energy is 3.54 eV (4.3 across c and 0.6 along c). The plasmon is given for light polarised across c, where the crystal conducts best. That polarisation's ε₁ first rises through zero at 1.97 eV, but with an ε₂ of 7.9 that is too damped to count as a plasmon. The lowest zero that is sharp, or has little loss, is the plasmon at 15.21 eV.", "Up to 8 eV, the mean ε₂ of the transitions between bands has local peaks of 44 at 0.7 eV, 12 at 2.2 eV, 8.1 at 4.7 eV and 8.9 at 6.4 eV. For light polarised across c, the ε₂ of the transitions between bands is already over 1 at 0.3 eV, the lowest energy that is looked at, so no onset is given. A clear window, in which it stays under 1 just above the plasmon, is looked for only where the plasmon lies under 5 eV.", "At 633 nm, by axis, ε is −0.15 + 7.8i across c and 8.1 + 12i along c.", "Between 0.5 and 5 eV, a small sphere of it in water absorbs with its most prominent peak at 2.53 eV, where its cross-section for each volume is 36 μm² per μm³ and ε is −1.7 + 5.3i for the polarisation that absorbs most. By 5 eV that cross-section has risen further, to 49. The sphere's plasmon needs ε₁ near −3.5 and a small ε₂.", "From 0.3 eV, the lowest energy that is looked at, to 0.45 eV the crystal is hyperbolic: ε₁ is negative for one polarisation and positive for another, and in both larger in size than ε₂. The loss matters least at 0.32 eV, where ε is −131 + 84i across c and 25 + 9.8i along c. Its upper end is set by the negative ε₁, and just beyond it ε is −48 + 49i across c."]}, "run_times": {"this_property": ["r²SCAN single point with independent-particle optics (6 atoms, 576 k-points, 98 bands, k·p interpolation between the k-points): 48 s on 4 vCPUs (AMD EPYC)."]}}